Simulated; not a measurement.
{"material": "amorphous In₅₆Sn₃₇Ge₇ oxide", "nominal_atomic_percent": {"Ge": 2.57, "In": 20.59, "O": 63.24, "Sn": 13.6}, "how_its_cells_were_made": "The learned potential PET-MAD-S 1.6 cooled 6 melts of about 99 atoms (starting temperature 3600 to 3800 K) at 79 to 84 K/ps, with its pressure corrected to DFT's, to 45% of their starting temperature, and then to 300 K in a few ps. VASP, in r²SCAN+rVV10 without spin, then relaxed each glass's atoms and volume at 0 K. Springs kept the hot anions from pairing. So fast a quench leaves more disorder than a real glass has, and the composition may really crystallise or unmix.", "cell": "Number 2 of 6. One cell's values scatter about the glass's.", "atoms_in_the_cell": {"Ge": 2, "In": 20, "O": 62, "Sn": 14}, "structure": {"method": "A learned potential's quench, last relaxed in r²SCAN+rVV10 by our DFT code.", "cubic_cell_side_angstrom": 10.827, "positions_angstrom": {"Ge": [[8.54, 5.35, 3.15], [4.73, 3.31, 8.28]], "In": [[8.45, 3.16, 0.78], [8.77, 6.84, 10.23], [4.9, 8.26, 4.99], [2.32, 9.16, 7.61], [6.86, 0.0, 0.79], [3.63, 10.17, 1.56], [3.65, 2.54, 0.48], [1.95, 2.12, 7.72], [5.89, 5.49, 10.42], [9.83, 8.01, 7.46], [4.92, 0.43, 9.13], [3.46, 5.6, 6.18], [0.26, 9.16, 10.57], [7.8, 9.43, 5.56], [1.08, 5.43, 8.0], [5.78, 0.84, 4.02], [0.07, 3.42, 5.44], [8.95, 0.97, 3.51], [10.82, 0.05, 5.93], [8.78, 0.17, 9.0]], "O": [[8.37, 7.12, 2.98], [9.71, 1.78, 5.26], [6.03, 9.13, 6.65], [1.6, 3.01, 0.87], [10.27, 7.46, 0.79], [8.0, 1.39, 10.61], [10.69, 0.4, 9.97], [1.4, 8.22, 9.22], [1.62, 5.49, 10.02], [3.29, 9.19, 5.79], [3.99, 4.26, 4.71], [3.43, 1.96, 9.14], [6.35, 9.23, 3.88], [7.26, 4.33, 2.23], [6.21, 2.84, 4.71], [0.13, 10.08, 1.63], [6.04, 4.21, 7.37], [6.74, 10.07, 9.35], [8.42, 2.07, 8.02], [4.09, 9.4, 8.77], [9.89, 2.03, 2.0], [1.32, 0.19, 7.55], [3.41, 8.82, 3.16], [8.46, 7.42, 5.99], [1.94, 2.25, 5.64], [3.23, 4.01, 7.62], [7.24, 0.68, 5.49], [9.33, 8.75, 9.36], [5.32, 6.55, 6.09], [7.89, 4.64, 10.01], [5.26, 6.6, 3.0], [10.24, 3.48, 10.31], [2.36, 0.66, 0.74], [8.48, 4.27, 6.69], [3.99, 5.9, 0.59], [9.2, 10.11, 7.07], [0.67, 8.59, 6.29], [7.02, 6.92, 0.52], [7.21, 5.34, 4.51], [9.61, 4.91, 1.65], [5.06, 3.66, 10.0], [4.27, 3.38, 2.36], [9.28, 9.82, 4.09], [2.73, 8.26, 0.71], [1.11, 10.66, 4.22], [8.13, 9.3, 1.52], [1.18, 5.27, 5.89], [1.62, 5.85, 2.02], [4.86, 6.89, 9.21], [2.73, 6.74, 4.3], [4.95, 0.85, 0.37], [1.25, 3.71, 3.58], [9.93, 5.97, 8.51], [0.37, 7.71, 3.61], [3.81, 0.9, 3.5], [5.44, 9.22, 1.19], [5.48, 1.79, 7.6], [2.68, 6.76, 7.75], [9.88, 5.05, 4.28], [7.32, 6.92, 8.38], [7.15, 1.17, 2.53], [0.24, 3.44, 7.68]], "Sn": [[2.94, 2.7, 3.94], [0.47, 1.21, 0.86], [7.15, 2.5, 6.49], [1.8, 8.87, 4.49], [6.67, 8.0, 2.18], [7.2, 5.9, 6.53], [5.65, 4.43, 3.54], [2.98, 7.05, 9.91], [0.58, 4.7, 0.71], [9.79, 8.62, 2.47], [0.94, 5.76, 3.91], [9.21, 3.88, 8.59], [3.37, 6.95, 2.19], [5.92, 8.41, 8.47]]}}, "density": {"method": "The volume that VASP's r²SCAN+rVV10 gave after the learned potential's quench.", "known_error": "It was 4% from the measured density (root mean square) in 45 oxide glasses and dense films.", "g_per_cm3": 6.67}, "thermal_conductivity": {"method": "Calculated by the harmonic theory of Allen and Feldman, in r²SCAN+rVV10 without spin, by our plane-wave PAW DFT code. That relaxed the cell's atoms again at its volume, to 0.003 eV/Å, and found its force constants by perturbation theory, at 500 eV and Γ. They were interpolated to 4×4×4 wavevectors, with the long-ranged forces of the Born charges. A mode's diffusivity sums its couplings to the others by the heat flux, and we gave that sum's delta function a Gaussian's standard deviation of 1.1 meV, which is four spacings of the lower half of the modes. The modes have Bose–Einstein statistics, and the structure is frozen at every temperature. Anharmonicity, the long free paths of sound waves, any electrons' heat and a film's interfaces are left out.", "known_error": "It usually reads low, and it failed its check on films. For about 55 bulk oxide glasses at room temperature, it gave a median 0.8 of the measured value, and 0.65 to 1.1 for eight in ten. About a quarter of those were measured as diffusivities, which we multiplied by our own heat capacities. For 19 oxide and nitride films the median was 0.8 too, but that range was 0.5 to 1.6, and it predicted the changes between one laboratory's films no better than assuming none. In–Zn and In–Ga–Zn oxides read 0.45 to 0.75, and no oxide of Hf or Zr could be checked. Other temperatures are nearly unchecked, and the cold values can be much lower still, as Si₃N₄'s was at 100 K.", "at_300_k_w_per_m_k": 0.796, "along_x_y_and_z_at_300_k_w_per_m_k": [0.821, 0.767, 0.801], "by_temperature_w_per_m_k": {"100 K": 0.433, "150 K": 0.576, "200 K": 0.676, "250 K": 0.747, "300 K": 0.796, "400 K": 0.857, "500 K": 0.89, "600 K": 0.909}}, "dielectric_response": {"method": "Perturbation theory in r²SCAN+rVV10 by our DFT code, on a shifted 2×2×2 mesh, with the ions' part from the harmonic modes at Γ. One soft mode can dominate that part in a cell.", "known_error": "These weren't themselves checked against measurements. In 356 oxide cells both constants were a median 2% above those of a method in VASP, whose static constant erred by about 25% against measured oxides. That one was 1.6 to 1.8 times too high for five of nine films with much La or Zr, and only 0.4 to 0.6 of the four highest measured constants, those of Nb₂O₅, SrTa₂O₆, LaLuO₃ and a bismuth borate.", "electronic_dielectric_constant": 4.37, "static_dielectric_constant": 14.0, "mean_born_charges_e": {"Ge": 3.72, "In": 3.29, "O": -2.11, "Sn": 4.09}}, "run_times": ["r²SCAN+rVV10 relaxation, perturbation theory with a field and Allen–Feldman sums in our DFT code (98 atoms): 599 s on 16 vCPUs (AMD EPYC)."]}